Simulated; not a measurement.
{"defect": "Al in place of W", "place": "in the electrode's outer plane at interface 1", "stack": "monoclinic HfO₂(010) between W(110) electrodes with 5.6 more O per nm²", "series": ["The electrode's outermost W site at interface 1, in a stack of monoclinic HfO₂(010) between W(110) electrodes with 5.6 more O per nm², by what takes it", "Al in place of W, in a stack of monoclinic HfO₂(010) between W(110) electrodes with 5.6 more O per nm², by its depth"], "model": "The clean cell has 255 atoms and an area of 107 Å², with sides of 10.6 and 10.2 Å. It repeats the electrode and the oxide with no vacuum, so it's a shorted capacitor with two interfaces, whose outer planes of metal are 21.5 Å apart. The electrode is 5 atomic planes of bcc W(110). It's strained by +1.9% and −1.6% in the plane, to fit the oxide, which has r²SCAN's lattice. The oxide has 6 O atoms beyond its formula for each interface. From interface 1 to 2, its planes of 8 cations have 14, 16, 16, 16, 16, 16, 16 and 14 O atoms before, between and after them. The learned potential PET-MAD annealed its faces from 2200 K, with springs that kept the electrode whole and the layers from mixing. r²SCAN took the lowest of 3 such stacks, tried 28 local disturbances on it (none of the last round lowered it by over 0.06 eV), and relaxed its atoms and period. It is one model, and a real interface has many structures.", "method": "Plane-wave PAW DFT, with waves that fade out about a cutoff of 510 eV and end at 561, a shifted 2×2×1 k-mesh and 0.2 eV of Gaussian smearing, extrapolated to none. The meta-GGA r²SCAN relaxed all the atoms. The screened hybrid HSE06, the meta-GGA LAK and the GGA PBEsol are single points on its structures. Each functional's last run had a search for lower electronic states, and a free spin unless a note says otherwise. A hybrid gives the oxide the widest gap of these, and is the least suited to the metal. The learned potential PET-MAD relaxed 11 starts at this site. r²SCAN relaxed 1 of the resulting forms. Before r²SCAN's lowest form was chosen, another learned potential relaxed 64 distortions of the best so far, and r²SCAN relaxed 1 of the new forms that it gave. The lattice is the clean stack's. Every formation energy includes r²SCAN's step to a 4×4×1 mesh, which is +0.02 eV. The oxide's band edges are its bulk's in the same functional, lined up by the potential at its inner atoms. The cell is neutral, so any charge on the defect comes from the electrodes, whose Fermi level sets it. Every value is for this cell's 9.4 × 10¹³ defects per cm², with no correction to a lone defect. Inside the oxide that density favours smaller charges, lowers a positive defect's levels and raises a negative one's. No value has vibrations or temperature.", "known_errors": "Against 10 measured barriers for electrons, in stacks with stoichiometric interfaces, HSE06 was 1.34 eV off on average (42% of their size), mostly too low. That failed our check, as it did no better between like cases than predicting no change. Against 8 measured barriers for electrons, in stacks with oxidised interfaces, HSE06 was 0.80 eV off on average (25% of their size), mostly too low. That failed our check, as it did no better between like cases than predicting no change. A defect's shift of the barrier had the measured sign in 9 of 9 cases in HSE06, as a median over sites, though 7 of those medians were under 0.1 eV. No formation energy or size of a shift was checked. Where this model's barriers differ from a real gate's, a defect inside the oxide can take another charge there, and its energy differs by about its charge times that. In r²SCAN, doubling the cell's area (at one k-point) lowered the formation energies of charged defects inside the oxide by 0.07 to 0.21 eV in HfO₂ (four cases, averaging 3.5% of their mean size) and by 0.4 to 0.5 eV in SiO₂ (three, 23%). It moved two in amorphous Al₂O₃ by −0.1 and +0.7 eV, the second of which had rebuilt the small cell's glass, and two at an interface by up to 0.06 eV. A harder search, from other random starts, agreed within 0.02 eV in 22 of 23 sampled cases, and lowered one O vacancy in a glass by 1.4 eV (23%). Both used only PET-MAD. Further starts from another learned potential lowered 5 of 50 cases by over 0.1 eV, by a median of 0.4 eV (19%) and up to 4.8, and the method says whether this case had those. No search annealed, so a lower form can still be missed, above all in a glass.", "conventions": "A formation energy exchanges atoms with fcc Al and bcc W. A solid element has its r²SCAN structure and no spin, and a hybrid's energy for a metal is a doubtful zero. Edges and peaks count from the Fermi level, and the near atoms' places from the defect, with z rising through the oxide from interface 1 to 2. The barrier runs from the Fermi level to the oxide's conduction edge. The bands' shift fades towards a far electrode because the two are shorted. The barrier's shift follows that of the bands back to the nearer interface, and a positive one raises the electrode's effective work function.", "the_site_in_the_clean_stack_in_r²SCAN": [{"atom": "W70", "bonds_angstrom": ["O 2.05", "W 2.64", "W 2.68", "W 2.69", "W 2.70", "W 2.82", "W 2.83", "W 3.08", "W 3.10", "W 3.14", "W 3.14"], "bader_charge": 0.3}], "formation_energy_eV": {"HSE06": -0.93, "LAK": -0.95, "r²SCAN": -0.85, "PBEsol": -0.67}, "electron_barrier_of_the_clean_interface_eV": {"HSE06": 1.46, "LAK": 1.19, "r²SCAN": 1.08, "PBEsol": 0.84}, "shift_of_that_barrier_eV": {"HSE06": -0.02, "LAK": -0.01, "r²SCAN": -0.01, "PBEsol": -0.01}, "agreement_of_the_functionals": {"formation_energy": "the same sign in all, with a spread of 0.28 eV, or 33% of its mean size", "shift_of_the_barrier": "within 0.02 eV of zero in all, with a spread of 0.01 eV"}, "relaxed_structure": {"r²SCAN": {"bonds_angstrom": {"Al256": {"O78": 1.87, "W71": 2.69, "W57": 2.73, "W53": 2.77, "W66": 2.77, "W69": 2.83, "W74": 2.88, "W75": 3.04, "W54": 3.14, "W56": 3.15, "W65": 3.19}}, "largest_move_of_a_host_atom_angstrom": {"within 5 Å": 0.21, "beyond": 0.04}, "near_atoms_angstrom": {"Al256": [0.0, 0.0, 0.0], "O78": [0.02, -0.8, 1.69], "W71": [0.24, 2.67, -0.18], "W57": [-1.18, 0.93, -2.28], "W53": [1.27, -1.1, -2.2], "W66": [2.7, 0.6, -0.06], "W69": [-0.23, -2.82, 0.1], "W74": [-2.77, -0.79, -0.11], "W75": [-2.42, 1.84, -0.03], "Hf84": [1.44, 0.5, 2.64], "W54": [1.53, 1.6, -2.23], "W56": [-1.38, -1.73, -2.24], "W65": [2.45, -2.05, -0.11], "O249": [2.71, -0.8, 1.64], "O247": [-2.0, 1.77, 1.99], "O82": [-2.67, -0.88, 1.92], "O244": [2.7, 1.82, 1.71]}}}, "other_minima_without_the_electronic_search": {"r²SCAN": [{"eV_higher": 0.45, "bonded_to": "seven W and one O"}]}, "electrons": {"HSE06": {"oxide_edges_nearest_the_defect_in_the_clean_stack_eV": {"valence": -4.23, "conduction": 1.46}, "bader_charges": {"Al256": 1.54, "O78": -1.51, "W71": -0.08, "W57": -0.12, "W53": -0.1, "W66": 0.15, "W69": 0.57}, "their_changes_from_the_clean_stack": {"O78": -0.18, "W71": -0.29, "W57": -0.13, "W53": -0.17, "W66": -0.29, "W69": -0.06}, "spin_on_the_near_atoms_muB": 0.0, "shift_of_the_oxide's_bands_eV_by_distance_from_that_interface": {"4 Å": -0.02, "8 Å": -0.01, "11 Å": -0.01, "14 Å": 0.0, "17 Å": 0.0}}, "LAK": {"oxide_edges_nearest_the_defect_in_the_clean_stack_eV": {"valence": -3.62, "conduction": 1.19}, "bader_charges": {"Al256": 1.58, "O78": -1.5, "W71": -0.11, "W57": -0.12, "W53": -0.11, "W66": 0.12, "W69": 0.56}, "their_changes_from_the_clean_stack": {"O78": -0.16, "W71": -0.31, "W57": -0.14, "W53": -0.19, "W66": -0.31, "W69": -0.06}, "spin_on_the_near_atoms_muB": 0.0, "shift_of_the_oxide's_bands_eV_by_distance_from_that_interface": {"4 Å": -0.01, "8 Å": -0.01, "11 Å": 0.0, "14 Å": 0.0, "17 Å": 0.0}}, "r²SCAN": {"oxide_edges_nearest_the_defect_in_the_clean_stack_eV": {"valence": -3.5, "conduction": 1.08}, "bader_charges": {"Al256": 1.59, "O78": -1.49, "W71": -0.12, "W57": -0.12, "W53": -0.11, "W66": 0.14, "W69": 0.56}, "their_changes_from_the_clean_stack": {"O78": -0.18, "W71": -0.31, "W57": -0.14, "W53": -0.18, "W66": -0.29, "W69": -0.06}, "spin_on_the_near_atoms_muB": 0.0, "shift_of_the_oxide's_bands_eV_by_distance_from_that_interface": {"4 Å": -0.01, "8 Å": -0.01, "11 Å": 0.0, "14 Å": 0.0, "17 Å": 0.0}}, "PBEsol": {"oxide_edges_nearest_the_defect_in_the_clean_stack_eV": {"valence": -3.14, "conduction": 0.84}, "bader_charges": {"Al256": 1.45, "O78": -1.44, "W71": -0.08, "W57": -0.11, "W53": -0.1, "W66": 0.18, "W69": 0.56}, "their_changes_from_the_clean_stack": {"O78": -0.19, "W71": -0.27, "W57": -0.12, "W53": -0.15, "W66": -0.25, "W69": -0.05}, "spin_on_the_near_atoms_muB": 0.0, "shift_of_the_oxide's_bands_eV_by_distance_from_that_interface": {"4 Å": -0.01, "8 Å": -0.01, "11 Å": 0.0, "14 Å": 0.0, "17 Å": 0.0}}}, "run_times": ["search of the defect's forms with the learned potential PET-MAD (255 atoms): 109 s on 16 vCPUs (Intel Xeon).", "relaxation with r²SCAN, 3 runs (255 atoms): 265 to 458 s each on 16 vCPUs (AMD EPYC).", "single point with r²SCAN, 4 runs (255 atoms): 250 to 1,514 s each on 32 vCPUs (AMD EPYC, Intel Xeon).", "relaxations with a learned potential, and not DFT (255 atoms): 7 s on one shared H100.", "single point with HSE06 (255 atoms): 220 s on one H200.", "single point with HSE06 (255 atoms): 310 s on one H100.", "single point with LAK, 2 runs (255 atoms): 1,233 to 1,940 s each on 32 vCPUs (AMD EPYC).", "single point with PBEsol, 2 runs (255 atoms): 559 to 698 s each on 32 vCPUs (AMD EPYC)."]}